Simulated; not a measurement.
{"formula": "K2CuAs", "space_group": "Cmcm", "property": "lattice thermal conductivity", "of": {"temperature_K": 300}, "method": {"name": "the phonons' Boltzmann equation with three-phonon, four-phonon and isotope scattering, and wave-like tunnelling between branches, on forces from r²SCAN+rVV10", "program": "The DFT code, phono3py 4.13 and FourPhonon 1.3, with our own scripts for the force constants", "known_error": "In our test of r²SCAN near 300 K on 7 crystals with such strongly damped phonons, it was typically a factor of 1.4 from the measured value, and mostly too low."}, "notes": ["The crystal is taken as perfectly ordered, and any mixing of its elements on one kind of site, as in a solid solution, would usually lower the conductivity, and greatly if their masses differ widely.", "The conductivity is a mean over directions, for the perfect lattice as it is at 0 K, whether or not that survives to this temperature.", "The force constants were fitted to the forces in 140 randomly displaced supercells, with Born charges found by perturbation theory with r²SCAN.", "The strongest bonds set the cubic forces' share, which says little of a loosely held atom.", "The carriers' medians are weighted by the heat that each mode carries, and that of the free path needn't be the product of the other two. These medians follow whichever modes still carry the heat, so more scattering can raise them.", "Branches are counted from the lowest at each wavevector.", "The phonons' mesh has 1,386 wavevectors, and a listed mode's share of the heat is that of all its equivalent wavevectors together. The modes nearest Γ also stand for the longer waves that the mesh misses, so their shares, and those of the lowest frequencies, depend on the mesh. The four-phonon rates are sampled at random, so the lifetime and share of a mode that is scattered mostly that way can be far off.", "Tunnelling between branches is in the conductivity, and is left out of the shares of the heat and of the medians.", "Wavevectors q are in the reciprocal axes of the conventional cell.", "The remaining notes are on the crystal's structure and ground state.", "The gap in r²SCAN+rVV10 is typically 20 to 30% too narrow, by our tests."], "caution": "Some of these results are doubtful; see the notes after them.", "structure": {"cell": {"a": 9.944, "b": 7.527, "c": 5.786}, "sites": [["K", "8g", 0.169, 0.3544, 0.25], ["Cu", "4a", 0, 0, 0], ["As", "4c", 0, 0.7589, 0.25]], "relaxed_in": "r²SCAN+rVV10", "starting_structure": "a calculated one from the Materials Project"}, "values": {"conductivity_W_per_m_K": 1.4, "conductivity_by_axis_W_per_m_K": {"a": 1.5, "b": 1.2, "c": 1.5}, "isotopically_pure_conductivity_W_per_m_K": 1.4, "conductivity_in_100_nm_grains_W_per_m_K": 1.2, "conductivity_by_axis_within_one_100_nm_grain_W_per_m_K": {"a": 1.3, "b": 1.0, "c": 1.2}, "frequency_below_which_heat_is_carried_in_100_nm_grains_cm-1": {"50%": 44, "90%": 114}, "percent_of_heat_by_the_lowest_three_branches_in_100_nm_grains": 69, "lattice_thermal_diffusivity_mm2_per_s": 0.95, "isochoric_heat_capacity_MJ_per_m3_K": 1.48, "heat_carriers": {"median_free_path_nm": 12, "median_speed_km_per_s": 2.1, "median_lifetime_ps": 5.1, "percent_of_heat_capacity_that_carries_half_the_heat": 1.5}, "frequency_below_which_heat_is_carried_cm-1": {"50%": 39, "90%": 110}, "percent_of_heat_by_frequency_cm-1": {"0 to 20": 19, "20 to 40": 33, "40 to 60": 21, "60 to 80": 6, "80 to 100": 7, "100 to 120": 7, "120 to 140": 3, "over 140": 4}, "percent_of_heat_by_branch": {"1": 24, "2": 27, "3": 23, "4": 1, "5": 2, "6": 1, "7 to 24": 20}, "modes_that_carry_the_most_heat": [{"branch": 3, "at": "q = (1/7, 1/9, 1/11)", "equivalent_wavevectors": 8, "frequency_cm-1": 31, "speed_km_per_s": 3.7, "lifetime_ps": 11, "percent_of_heat": 1.9}, {"branch": 2, "at": "q = (1/7, 1/9, 1/11)", "equivalent_wavevectors": 8, "frequency_cm-1": 20, "speed_km_per_s": 3.0, "lifetime_ps": 16, "percent_of_heat": 1.8}, {"branch": 3, "at": "q = (0, 1/9, 0)", "equivalent_wavevectors": 2, "frequency_cm-1": 19, "speed_km_per_s": 3.8, "lifetime_ps": 32, "percent_of_heat": 1.8}, {"branch": 3, "at": "q = (1/7, 0, 0)", "equivalent_wavevectors": 2, "frequency_cm-1": 19, "speed_km_per_s": 3.9, "lifetime_ps": 27, "percent_of_heat": 1.6}, {"branch": 2, "at": "q = (0, 1/9, 0)", "equivalent_wavevectors": 2, "frequency_cm-1": 14, "speed_km_per_s": 2.7, "lifetime_ps": 50, "percent_of_heat": 1.5}, {"branch": 1, "at": "q = (1/7, 1/9, 0)", "equivalent_wavevectors": 4, "frequency_cm-1": 16, "speed_km_per_s": 2.5, "lifetime_ps": 34, "percent_of_heat": 1.5}, {"branch": 2, "at": "q = (0, 0, 1/11)", "equivalent_wavevectors": 2, "frequency_cm-1": 15, "speed_km_per_s": 2.8, "lifetime_ps": 43, "percent_of_heat": 1.4}, {"branch": 2, "at": "q = (1/7, 0, 0)", "equivalent_wavevectors": 2, "frequency_cm-1": 8, "speed_km_per_s": 1.6, "lifetime_ps": 140, "percent_of_heat": 1.4}], "heat_capacity_weighted_anharmonic_linewidth_percent_of_frequency": 4.4, "that_linewidth_without_four_phonon_scattering_percent": 2.6, "cubic_forces_at_classical_thermal_displacements_percent_of_harmonic": 26, "four_phonon_percent_of_heat_carrying_phonons_scattering": 17, "tunnelling_percent_of_conductivity": 11}, "ground_state": {"method": "r²SCAN+rVV10", "program": "dft", "energy_above_hull_meV_per_atom": 0, "magnetic_order": "none"}, "notes_on_the_results": {"notes": ["The conductivity would be 26% higher without four-phonon scattering, and unchanged in the relaxation-time approximation.", "Our own correction for the longest sound waves, which phono3py's mesh samples poorly, gives 9% of the conductivity.", "The grains' walls are taken to scatter every phonon. The conductivity in grains includes 0.16 W/(m K) of tunnelling, which was calculated again with the walls' scattering added to the modes' widths. The values by axis within one grain include tunnelling.", "Tunnelling isn't calculated again for the mean values without four-phonon scattering and with one isotope of each element, but is held at 0.16 W/(m K).", "By the fitted force constants, the lowest optical mode at Γ is 66 cm⁻¹, with 73% of its kinetic energy on Cu and 20% on As; and the lowest mode of the waves that double the cell, at the zone-boundary point q = (1, 0, 0), is 38 cm⁻¹, moving the atoms mostly along a, with 54% of its kinetic energy on K and 46% on As. Under 40 cm⁻¹ the fit can be off by tens of cm⁻¹, and can hide a weak instability. A mode can be low because its atoms are heavy, so these shares needn't show which atom is held most loosely.", "At 300 K its phonons are strongly damped. Heat then also shifts their frequencies, which is left out, and can change the value by a third or more.", "A separate calculation of its harmonic spectrum, by frozen waves, found no imaginary mode at its own wavevectors."]}, "run_times": {"this_property": ["Drawing of randomly displaced supercells: 2 s on 4 vCPUs (Intel Xeon).", "r²SCAN+rVV10 single point, 116 runs: from 7 s (32 atoms, 2×2×2 k-mesh) to 20 s (40 atoms, 16 k-points) on 16 vCPUs (AMD EPYC), summing to 22 min.", "r²SCAN+rVV10 single point, 28 runs: from 15 s (24 atoms, 2×2×2 k-mesh) to 28 s (32 atoms, 6 k-points) on 4 vCPUs (AMD EPYC), summing to 9.6 min.", "r²SCAN DFPT permittivity and Born charges with their ground state (8 atoms, 96 k-points, further k-points of its own for the field's response): 41 s on 16 vCPUs (AMD EPYC).", "phono3py and FourPhonon, phonon Boltzmann transport with three-phonon scattering and randomly sampled four-phonon processes, after a fit of force constants to given forces (8 atoms, 1,386 three-phonon q-points): 4.0 min on 16 vCPUs (Intel Xeon).", "Together these used 7.8 vCPU-hours."]}}